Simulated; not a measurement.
{"formula": "RhZr3S6", "space_group": "R-3", "property": "band gap", "method": {"name": "HSE06, without phonons or spin–orbit coupling", "program": "dft", "known_error": "In our tests HSE06 left no gap in two magnets that are measured to have one of about 1 eV or more."}, "notes": ["The calculation keeps the crystal's symmetry, so it could miss a gap that needs orbitals or charges to order, or atoms to pair.", "Spin–orbit coupling, which is left out, can open a gap in a partly filled 4d or 5d shell.", "An atomic sphere holds only a third to three quarters of a 4d or 5d ion's spin.", "The remaining notes are on the crystal's structure and ground state.", "r²SCAN can give a metal moments that are too large, or that the real one lacks, and can choose the wrong order."], "caution": "The crystal's structure or ground state is in some doubt; see the notes after the results.", "structure": {"cell": {"a": 6.255, "c": 17.584}, "sites": [["Rh", "3a", 0, 0, 0], ["Zr", "3b", 0, 0, 0.5], ["Zr", "6c", 0, 0, 0.1737], ["S", "18f", 0.0053, 0.3269, 0.0805]], "relaxed_in": "r²SCAN", "starting_structure": "a calculated one from the Alexandria database"}, "values": {"band_gap_eV": 0.0, "sizes_of_the_largest_moments_within_atomic_spheres_μB": {"Rh": 0.87}}, "ground_state": {"method": "r²SCAN", "program": "dft", "energy_above_hull_meV_per_atom": 40, "band_gap_eV": 0.0, "magnetic_order": "antiferromagnetic"}, "notes_on_the_results": {"notes": ["The remaining notes are on the crystal's structure and ground state.", "The ground state leaves out spin–orbit coupling, which is strong on Rh, and can change or remove the moments, and with them the order and any gap."]}, "run_times": {"this_property": ["HSE06 single point with band energies (20 atoms, 49 k-points, bands at 8 k-points, spin-polarised): 1.7 min on 16 vCPUs (AMD EPYC).", "HSE06 single point with band energies (20 atoms, 49 k-points, bands at 8 k-points, spin-polarised): 83 s on 32 vCPUs (AMD EPYC).", "PBEsol+U single point, 6 runs (20 atoms, 16 k-points, spin-polarised): 9 to 21 s each on 4 vCPUs (AMD EPYC), summing to 93 s.", "PBEsol+U search for the lowest filling of the orbitals (20 atoms, 16 k-points, spin-polarised, light settings): 20 s on 4 vCPUs (AMD EPYC).", "Together these used 79 vCPU-minutes."]}}